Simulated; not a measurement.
{"formula": "SrZr(PO4)2", "space_group": "P-3m1", "property": "Bader charges", "method": {"name": "r²SCAN, with Bader's analysis of the density", "program": "our DFT code", "known_error": "In our tests on over 100 crystals, our DFT code's and VASP's mean charges of an element differed by 0.01 e in the median, and by about 0.3 e at most, in perchlorates, where our DFT code's match a calculation with all the electrons."}, "notes": ["A Bader charge is not an oxidation state: in a salt it's usually smaller, and in an alloy it also counts how the atoms share the space.", "Our own script averages the atoms' charges, and gives any maximum of the density on a bond between two like atoms of a non-metal or metalloid to those atoms.", "The remaining notes are on the crystal's structure and ground state.", "The gap in r²SCAN is typically 20 to 30% too narrow, by our tests."], "values": {"mean_charges_e": {"Sr": 1.72, "Zr": 2.81, "P": 3.9, "O": -1.54}, "mean_basin_volumes_Å3": {"Sr": 17.5, "Zr": 10.0, "P": 2.7, "O": 16.5}}, "structure": {"cell": {"a": 5.246, "c": 7.074}, "sites": [["Sr", "1a", 0, 0, 0], ["Zr", "1b", 0, 0, 0.5], ["P", "2d", "1/3", "2/3", 0.2337], ["O", "2d", "1/3", "2/3", 0.0218], ["O", "6i", 0.1748, 0.8252, 0.3134]], "relaxed_in": "r²SCAN", "starting_structure": "a calculated one from the Alexandria database"}, "ground_state": {"method": "r²SCAN", "program": "our DFT code", "energy_above_hull_meV_per_atom": 30, "magnetic_order": "none"}, "notes_on_the_results": {"notes": ["The basins leave out 2% of the cell, where the density is under 0.001 electrons per bohr³.", "The remaining notes are on the crystal's structure and ground state.", "Another structure of this formula, one from the Materials Project in space group P-1, lies 25 meV per atom below the crystal."]}, "run_times": {"this_property": ["Our DFT code, r²SCAN single point with Bader charges (12 atoms, 288 k-points): 25 s on 4 vCPUs (Intel Xeon)."]}}